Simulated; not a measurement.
{"formula": "Zn2Ga5Al", "space_group": "Immm", "property": "relaxed structure and formation energy", "method": {"name": "r²SCAN", "program": "dft", "known_error": "On alloys and other crystals with few anions or none in our tests, it missed measured formation enthalpies by 0.05 eV per atom and volumes by 1.5% on average. Its competing phases and elements may have used any of our builds. Put on one zero, their energies agreed within 0.13 meV per atom in nine of ten, but about one magnetic run in fifty ended in another state."}, "notes": ["The hull is built from a list of measured and predicted phases of these elements, in the same method. Most of those were relaxed by a learned potential and then loosely by DFT, which in a few left the potential's cell as it was.", "The states at the Fermi level are averaged over about 0.1 eV.", "A label such as Zn1 counts that element's sites, in the structure's order.", "The formation energy is relative to hcp Zn, α-Ga and fcc Al.", "Our list of phases has no other structure of this formula, so none was compared."], "values": {"formation_energy_eV_per_atom": 0.117, "energy_above_hull_meV_per_atom": 117, "cohesive_energy_eV_per_atom": 2.47, "band_gap_eV": 0.0, "states_at_fermi_level_per_eV_per_atom": 0.3, "unenhanced_sommerfeld_coefficient_mJ_per_K2_per_mol_of_atoms": 0.72, "density_g_per_cm3": 6.35, "volume_Å3_per_atom": 16.56, "magnetic_order": "none", "dimensions_of_bonding": 3, "is_polar": false, "nearest_neighbours_Å": {"Ga–Ga": 2.84, "Zn–Al": 2.84, "Zn–Ga": 2.84}, "neighbours": {"Zn1": "10 Ga (2 at 2.84 and 8 at 2.85 Å) and 2 Zn at 2.92 Å [cuboctahedron]", "Zn2": "2 Al at 2.84 Å, 8 Ga at 2.85 Å and 2 Zn at 2.92 Å [cuboctahedron]", "Ga1": "2 Zn at 2.84 Å, 8 Ga at 2.85 Å and 2 Al at 2.92 Å [cuboctahedron]", "Ga2": "6 Ga (2 at 2.84, 2 at 2.85 and 2 at 2.92 Å), 4 Zn at 2.85 Å and 2 Al at 2.85 Å [cuboctahedron]", "Al": "2 Zn at 2.84 Å and 10 Ga (8 at 2.85 and 2 at 2.92 Å) [cuboctahedron]"}, "lowest_mixture_of_other_formulas": [{"formula": "Ga", "share_of_atoms": 0.625}, {"formula": "Zn", "share_of_atoms": 0.25}, {"formula": "Al", "share_of_atoms": 0.125}], "energy_above_that_mixture_meV_per_atom": 117}, "structure": {"cell": {"a": 5.685, "b": 5.844, "c": 7.973}, "sites": [["Zn", "2a", 0, 0, 0], ["Zn", "2d", 0.5, 0, 0.5], ["Ga", "2b", 0, 0.5, 0.5], ["Ga", "8k", 0.25, 0.25, 0.25], ["Al", "2c", 0.5, 0.5, 0]], "relaxed_in": "r²SCAN", "before_relaxation": {"source": "a calculated one from the Alexandria database", "space_group": "P-1", "cell": {"a": 5.528, "b": 5.618, "c": 5.708, "alpha": 62.74, "beta": 66.53, "gamma": 89.97}, "sites": [["Zn", "1a", 0, 0, 0], ["Zn", "1f", 0.5, 0, 0.5], ["Ga", "1b", 0, 0, 0.5], ["Ga", "1c", 0, 0.5, 0], ["Ga", "1d", 0.5, 0, 0], ["Ga", "1e", 0.5, 0.5, 0], ["Ga", "1h", 0.5, 0.5, 0.5], ["Al", "1g", 0, 0.5, 0.5]]}}, "notes_on_the_results": {"notes": ["DFT reaches this structure both by itself and after a learned potential has taken the relaxation's first steps. No distortion of lower symmetry was looked for, except any that an order of spins or orbitals brings, so the crystal may be unstable against one.", "The crystal's relaxation began in space group P-1 with 8 atoms in the primitive cell, and ended within 0.03 Å of the higher symmetry of space group Immm.", "No moments survive from a start with parallel spins."]}, "run_times": {"relaxation_and_ground_state": ["The learned potential PET-MAD, first guess at the structure, which DFT may not use (8 atoms): 10 s on 4 vCPUs (Intel Xeon).", "r²SCAN single point, 4 runs (8 atoms): from 8 s (6×6×6 k-mesh, light settings) to 14 s (6×6×6 k-mesh, spin-polarised, light settings) on 4 vCPUs (AMD EPYC), summing to 45 s.", "r²SCAN relaxation, 5 runs (8 atoms): from 7 s (5×5×5 k-mesh, 2 steps) to 38 s (7×7×7 k-mesh, 19 steps) on 16 vCPUs (AMD EPYC), summing to 1.9 min.", "r²SCAN single point with band energies (8 atoms, 7×7×7 k-mesh, bands at 244 k-points): 5 s on 16 vCPUs (AMD EPYC).", "Together these used 35 vCPU-minutes."]}}